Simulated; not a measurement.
{"formula": "Cr5CoRh6", "space_group": "Immm", "property": "relaxed structure and formation energy", "method": {"name": "r²SCAN", "program": "dft", "known_error": "On magnetic metals in our tests, it missed measured formation enthalpies by 0.08 eV per atom and volumes by 2% on average. Its competing phases and elements may have used any of our builds. Put on one zero, their energies agreed within 0.13 meV per atom in nine of ten, but about one magnetic run in fifty ended in another state."}, "notes": ["A learned potential took the relaxation's first steps, and DFT finished it. No distortion of lower symmetry was looked for, except any that an order of spins or orbitals brings, so the crystal may be unstable against one.", "In our tests the cohesive energies of 22 transition metals missed by 0.4 eV per atom on average, and a compound carries its elements' errors in proportion.", "The states at the Fermi level are averaged over about 0.1 eV.", "A label such as Cr1 counts that element's sites, in the structure's order.", "The formation energy is relative to antiferromagnetic bcc Cr, ferromagnetic fcc Co (lower in r²SCAN than its usual form) and fcc Rh.", "Our list of phases has no other structure of this formula, so none was compared.", "r²SCAN puts the magnetic metals Cr, Fe and Co too low in energy beside many of their compounds, so one that has been made can seem unstable, most of all where that element is among its competing phases. In our tests, the formation energies of CoSb, Co₂P, Zr₂Co, HfCo₂, FeGe, FeSi and Cr₃Si lay about 0.1 to 0.2 eV per atom above measured ones, but those of Pt's alloys with Cr or Fe (CrPt₃, FePt, FePt₃ and Fe₃Pt) lay about as far below.", "r²SCAN can give a metal moments that are too large, or that the real one lacks, and can choose the wrong order.", "r²SCAN's large moments on Cr made several metals' volumes over 5% too large in our tests."], "structure": {"cell": {"a": 3.827, "b": 7.289, "c": 11.478}, "sites": [["Cr", "2a", 0, 0, 0], ["Cr", "4i", 0, 0, 0.3323], ["Cr", "4j", 0.5, 0, 0.1632], ["Co", "2d", 0.5, 0, 0.5], ["Rh", "4h", 0, 0.2424, 0.5], ["Rh", "8l", 0, 0.254, 0.1652]], "relaxed_in": "r²SCAN", "before_relaxation": {"source": "a calculated one from the Alexandria database", "space_group": "Immm", "cell": {"a": 3.783, "b": 7.332, "c": 11.358}, "sites": [["Cr", "2a", 0, 0, 0], ["Cr", "4i", 0, 0, 0.3319], ["Cr", "4j", 0.5, 0, 0.1628], ["Co", "2d", 0.5, 0, 0.5], ["Rh", "4h", 0, 0.247, 0.5], ["Rh", "8l", 0, 0.2522, 0.1667]]}}, "values": {"formation_energy_eV_per_atom": -0.125, "energy_above_hull_meV_per_atom": 20, "cohesive_energy_eV_per_atom": 4.69, "band_gap_eV": 0.0, "states_at_fermi_level_per_eV_per_atom": 0.87, "unenhanced_sommerfeld_coefficient_mJ_per_K2_per_mol_of_atoms": 2.05, "density_g_per_cm3": 9.71, "volume_Å3_per_atom": 13.34, "magnetic_order": "antiferromagnetic", "kind_of_order_is_decided_in_this_method": true, "net_moment_μB_per_formula_unit": 0.0, "dimensions_of_bonding": 3, "is_polar": false, "nearest_neighbours_Å": {"Co–Rh": 2.6, "Cr–Rh": 2.61}, "neighbours": {"Cr1": "8 Rh (4 at 2.65 and 4 at 2.68 Å) and 4 Cr at 2.68 Å [cuboctahedron]", "Cr2": "8 Rh (2 at 2.61, 4 at 2.62 and 2 at 2.67 Å), 2 Co at 2.71 Å and 2 Cr at 2.72 Å [cuboctahedron]", "Cr3": "8 Rh (2 at 2.65 and 6 at 2.66 Å) and 4 Cr (2 at 2.68 and 2 at 2.72 Å) [cuboctahedron]", "Co": "8 Rh (4 at 2.60 and 4 at 2.61 Å) and 4 Cr at 2.71 Å [cuboctahedron]", "Rh1": "2 Co at 2.60 Å, 6 Cr (2 at 2.61, 2 at 2.65 and 2 at 2.68 Å) and 4 Rh at 2.69 Å [cuboctahedron]", "Rh2": "1 Co at 2.61 Å, 7 Cr at 2.62 to 2.67 Å and 4 Rh (2 at 2.69 and 2 at 2.73 Å) [cuboctahedron]"}, "shortest_distances_of_other_pairs_Å": {"Co–Co": 3.83}, "lowest_mixture_of_other_formulas": [{"formula": "CrRh", "space_group": "Pmma", "share_of_atoms": 0.75, "formation_energy_eV_per_atom": -0.159, "structure_is_by_analogy": true}, {"formula": "CrRh3", "space_group": "Pm-3m", "share_of_atoms": 0.167, "formation_energy_eV_per_atom": -0.155, "structure_is_from": "the Materials Project"}, {"formula": "Co", "share_of_atoms": 0.083}], "energy_above_that_mixture_meV_per_atom": 20}, "notes_on_the_results": {"notes": ["The hull is built from a list of measured and predicted phases of these elements, in the same method. Most of those were relaxed by a learned potential and then loosely by DFT, which in a few left the potential's cell as it was. Where a further search of such a phase's structure and magnetic order ended lower and lowers the hull, that result counts."]}, "run_times": {"relaxation_and_ground_state": ["The learned potential PET-OMat, first guess at the structure, which DFT may not use (12 atoms): 9 s on 4 vCPUs (AMD EPYC).", "r²SCAN single point, 31 runs (12 atoms): from 12 s (225 k-points, light settings) to 86 s (225 k-points, spin-polarised, light settings) on 4 vCPUs, summing to 20 min.", "r²SCAN single point, 27 runs (spin-polarised): from 10 s (12 atoms, 300 k-points, light settings) to 1.8 min (24 atoms, 120 k-points, light settings) on 16 vCPUs, summing to 16 min.", "r²SCAN relaxation, 4 runs (spin-polarised): from 26 s (12 atoms, 240 k-points, 6 steps) to 85 s (24 atoms, 112 k-points, 6 steps) on 16 vCPUs, summing to 3.0 min.", "r²SCAN single point with band energies (24 atoms, 270 k-points, bands at 150 k-points, spin-polarised): 66 s on 16 vCPUs (AMD EPYC).", "Together these used 6.6 vCPU-hours."]}}